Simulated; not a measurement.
{"formula": "CoVTe4", "space_group": "P2/m", "property": "electric field gradients and quadrupole couplings", "method": {"name": "r²SCAN+rVV10", "program": "dft", "known_error": "In our tests on 74 crystals, none a known magnet or with a U, 83 quadrupole couplings lay typically 10% from the measured ones, but small ones can be far off, and in four salts with nearly degenerate d orbitals Fe's Mössbauer splittings were mostly 1.6 to 3 times too large."}, "notes": ["The gradients are for atoms at rest. Vzz is the tensor's principal value of largest size. A coupling is the size of eQVzz/h, for the isotope's tabulated quadrupole moment Q (Stone, IAEA, INDC(NDS)-0833, 2021). A site's number counts its element's sites in the structure's order.", "Spin–orbit coupling is left out, which can move the gradients at and beside Te. In our tests it moved some heavy elements' by next to nothing, and Bi's in Bi₂Se₃ by over half.", "The gradients are those of the magnetic state, whose order, uneven filling of the orbitals or slight distortion can give a site a gradient or an asymmetry that the structure's symmetry forbids. Where it makes a site's atoms differ, the largest is given. An NQR line leaves out the hyperfine field of that order, which would split it.", "The remaining notes are on the crystal's structure and ground state.", "r²SCAN+rVV10 can give a metal moments that are too large, or that the real one lacks, and can choose the wrong order."], "caution": "Some of these results are doubtful; see the notes after them.", "structure": {"cell": {"a": 5.977, "b": 3.709, "c": 6.604, "beta": 91.36}, "sites": [["Co", "1a", 0, 0, 0], ["V", "1f", 0, 0.5, 0.5], ["Te", "2m", 0.2594, 0, 0.3225], ["Te", "2n", 0.2372, 0.5, 0.8518]], "relaxed_in": "r²SCAN+rVV10", "starting_structure": "a calculated one from the Alexandria database"}, "values": {"sites": {"Co": {"Vzz_1e21_V_per_m2": 2.41, "asymmetry": 0.53, "isotope": "59Co", "quadrupole_coupling_size_MHz": 24.5, "highest_NQR_line_MHz": 5.1}, "V": {"Vzz_1e21_V_per_m2": 4.07, "asymmetry": 0.72, "Vzz_axis": "along b", "isotope": "51V", "quadrupole_coupling_size_MHz": 5.12, "highest_NQR_line_MHz": 1.04}, "Te1": {"Vzz_1e21_V_per_m2": 19.4, "asymmetry": 0.75}, "Te2": {"Vzz_1e21_V_per_m2": -15.7, "asymmetry": 0.02}}}, "ground_state": {"method": "r²SCAN+rVV10", "program": "dft", "energy_above_hull_meV_per_atom": 114, "magnetic_order": "antiferromagnetic", "kind_of_order_is_decided_in_this_method": false}, "notes_on_the_results": {"notes": ["By Löwdin's projections, V's d orbitals hold 3.89 electrons, and dxy + dx²−y² − (dxz + dyz)/2 − dz² is +0.20, with z along the axis of Vzz. These counts move charge from anions to cations, so they compare only between sites with like neighbours, and to about 0.03 electron. A positive imbalance makes Vzz more positive, but uneven p orbitals, which aren't counted, often outweigh it.", "At Co, Te1 and Te2, a coarser mesh of k-points may change the gradient by up to a quarter, or by 0.04 × 10²¹ V/m² where it is small.", "The remaining notes are on the crystal's structure and ground state.", "The magnetic order is undecided, since the lowest states are too close to rank with confidence."]}, "run_times": {"this_property": ["r²SCAN+rVV10 single point with electric field gradients, 2 runs (12 atoms, spin-polarised): 62 s (300 k-points) and 1.9 min (672 k-points) on 16 vCPUs (Intel Xeon).", "r²SCAN+rVV10 single point (12 atoms, 288 k-points, spin-polarised): 2.0 min on 16 vCPUs (Intel Xeon).", "Together these used 78 vCPU-minutes."]}}